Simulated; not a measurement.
{"formula": "BaMgF4", "space_group": "Cmcm", "property": "spin–orbit splittings at the band edges", "method": {"name": "r²SCAN with spin–orbit coupling", "program": "dft", "known_error": "In our tests on 11 semiconductors with no atom heavier than tellurium, r²SCAN's split-off energies were typically 5% under the measured ones (in Carrier and Wei, arXiv:cond-mat/0403409), while its gaps are usually too narrow, and its spin splittings have had only one test against measurement (Sakano et al., arXiv:1205.3005)."}, "notes": ["The bands, and so the gap, were made self-consistent with spin–orbit coupling, with no atom moved.", "The crystal has an inversion, which with time reversal keeps every level twofold, so no band's spins are split.", "The remaining notes are on the crystal's structure and ground state.", "A real form can lie above another if it is made at high pressure or temperature. DFT can also misrank two forms, as r²SCAN puts rutile above anatase, and hcp Co above bcc.", "The gap of a halide in r²SCAN is typically 25 to 35% too narrow, by our tests."], "caution": "Some of these results are doubtful; see the notes after them.", "values": {"r²SCAN_gap_without_the_coupling_eV": 8.16, "r²SCAN_gap_with_the_coupling_eV": 8.13, "valence_top_at": "Γ", "conduction_bottom_at": "Γ", "valence_spin_splitting_meV": 0, "valence_spin_splitting_coefficient_α_eV_Å": 0, "conduction_spin_splitting_meV": 0, "conduction_spin_splitting_coefficient_α_eV_Å": 0}, "measured": ["Measured on BaMgF4 (Cmc21): optical gap 9.5 eV (absorption onset from transmission and excitation spectra)."], "structure": {"cell": {"a": 4.154, "b": 14.268, "c": 5.75}, "sites": [["Ba", "4c", 0, 0.3562, 0.25], ["Mg", "4c", 0, 0.0914, 0.25], ["F", "4a", 0, 0, 0], ["F", "4c", 0, 0.5845, 0.25], ["F", "8f", 0, 0.1869, 0.0114]], "relaxed_in": "r²SCAN", "starting_structure": "a calculated one from the Materials Project"}, "ground_state": {"method": "r²SCAN", "program": "dft", "energy_above_hull_meV_per_atom": 12, "magnetic_order": "none"}, "notes_on_the_results": {"notes": ["Without the coupling, the valence edge at Γ has three levels within 107 meV. With it, the second pair of levels there lies 59 meV lower than the first, and the third 161 meV lower. The closest fit to one threefold level has a split-off energy of 100 meV. That doesn't count as a value, since without the coupling another level lies only 117 meV beyond them, and may be among those pairs.", "Without the coupling, the conduction edge isn't a threefold level that lies clear of the other bands, so it gets no split-off energy.", "The remaining notes are on the crystal's structure and ground state.", "Another structure of this formula, a measured one (COD 2104451) in space group Cmc2_1, lies 8 meV per atom below the crystal."]}, "run_times": {"this_property": ["r²SCAN+SOC single point with band energies (12 atoms, 48 k-points, with a search for the band edges): 80 s on 16 vCPUs (Intel Xeon)."]}}